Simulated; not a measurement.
{"conductor": "Ru (hcp)", "boundary": "(20-23)[1-210] symmetric tilt boundary", "disorientation_deg": 79, "series": ["The resistance of grain boundaries in Ru (hcp): symmetric tilt about [1-210]", "The resistance of grain boundaries in Ru (hcp): twins by 180° about the boundary's normal", "The resistance of the (20-23)[1-210] symmetric tilt boundary in hcp conductors"], "method": "Landauer transmission at zero bias between two semi-infinite perfect crystals, from plane-wave PAW DFT in our DFT code, in r²SCAN, PBEsol and LAK (the meta-GGA of Lebeda, Aschebrock and Kümmel), all on one structure. The junction's potential comes from a slab of 110 atoms, with about 15 Å or more of each crystal, k-points that span 38 Å or more, a Gaussian smearing of 0.1 eV and no search for lower electronic states. The program then solved that slab again with Fermi–Dirac occupations at 300 K, on k-points that it chose for an error of 1% in the resistance (155 inequivalent ones in r²SCAN, where the table of runs counts the first run's). Each crystal's potential comes from a bulk run of its own. The plane waves fade out smoothly around 450 eV in r²SCAN, 360 eV in PBEsol and 570 eV in LAK. The conductance per area, G, is averaged over the electrons' energies at 300 K, with the atoms at rest, and is summed over 495 inequivalent k-points in r²SCAN, which the program refined. With G₁ and G₂ the perfect crystals' ballistic conductances, the specific resistance is 1/G − (1/G₁ + 1/G₂)/2, a formula that takes the arriving electrons' directions to be randomised. 1 fΩ m² is 10⁻¹⁵ Ω m².", "structure_found_by": "The clean boundary is flat, ordered and at 0 K. 918 trials on interatomic potentials, ranked by the learned potential PET-MAD, proposed its forms. r²SCAN relaxed the best in a periodic bicrystal, whose boundaries are about 13 Å apart, and this is the lowest that ended soundly, or the simplest that ties with it. It was then set between two perfect crystals at r²SCAN's lattice, which were held at the offset of that bicrystal's grains, and r²SCAN relaxed the 19 Å between them again, in a slab with about 7 Å or more of each.", "tests": "On 15 ordered grain boundaries in 11 conductors, 25 Å of each crystal in the slab changed the resistance by at most 0.5%. Relaxing a region about 10 Å thicker around each of those boundaries changed its resistance by at most 2%. As a second code, SIESTA with TBtrans repeated 200 of our smaller ordered boundaries in PBEsol, on the same structures and by the same formula. Of those, 95 had a guest, and 183 were drawn at random. It gave no result on 2 more. Our DFT code's whole resistance differed from SIESTA's by a median 1.3%, and by at most 20%.", "lab_check": "This method missed its lab check. As a share of what measured polycrystals show for each boundary crossed, which is itself uncertain by up to twofold, the median resistance of clean coincidence boundaries was about 90% in Al, 20% in Cu and 20% in Ni. Against less certain measurements it was about 50% in Au and 80% in Mo. Aluminium's coherent twin resisted 9 times as much as in its one measurement, in each of two programs. Earlier studies by this method missed too, as real boundaries in bulk metals resisted more than the calculated ones.", "doubts": ["Some of these results are doubtful; see the notes after them."], "results": {"r²SCAN": {"specific_resistance_fOhm_m2": 0.494, "conductance_per_fOhm_m2": 0.926, "perfect_crystal's_ballistic_conductance_per_fOhm_m2": 1.71, "percent_of_channels_reflected": 45.7, "program's_estimate_of_the_k_sum's_error_in_the_conductance_percent": 0.8}, "PBEsol": {"specific_resistance_fOhm_m2": 0.494, "conductance_per_fOhm_m2": 0.9229, "perfect_crystal's_ballistic_conductance_per_fOhm_m2": 1.7, "percent_of_channels_reflected": 45.6, "program's_estimate_of_the_k_sum's_error_in_the_conductance_percent": 0.8}, "LAK": {"specific_resistance_fOhm_m2": 0.5, "conductance_per_fOhm_m2": 0.9219, "perfect_crystal's_ballistic_conductance_per_fOhm_m2": 1.71, "percent_of_channels_reflected": 46.1, "program's_estimate_of_the_k_sum's_error_in_the_conductance_percent": 0.7}}, "range_across_methods_as_percent_of_their_mean": 1.4, "resistivity_that_one_such_boundary_across_a_line_every_10_nm_would_add_uOhm_cm": {"r²SCAN": 4.94, "PBEsol": 4.94, "LAK": 5.0}, "copper_calculated_likewise": {"boundary": "Σ5 (210)[001] symmetric tilt boundary", "specific_resistance_fOhm_m2": {"r²SCAN": 0.142, "PBEsol": 0.14, "LAK": 0.146}, "this_boundary's_over_that": {"r²SCAN": 3.5, "PBEsol": 3.5, "LAK": 3.4}}, "the_boundary": {"about": "In r²SCAN, for the clean boundary in the periodic bicrystal. A bond joins atoms within 3.24 Å. An atom is disturbed if its neighbours lie, as a root mean square, over a tenth of the shortest bond from their places in either grain.", "lattice_constants_A": [2.704, 2.704, 4.262], "energy_J_m2": 1.743, "excess_volume_A3_per_A2": 0.27, "repeat's_area_A2": 29.9, "the_boundary's_plane_is": "a mirror", "disturbed_atoms_per_nm2": 26.8, "net_bonds_missing_per_nm2": 20.1, "shortest_distances_A": {"bicrystal": {"Ru–Ru": 2.28}, "bulk": {"Ru–Ru": 2.64}}}, "its_electrons": {"method": "r²SCAN", "percent_reflected_at_0.15_eV_below_the_Fermi_level_at_it_and_0.15_eV_above": [46, 46, 46], "least_and_most_Bader_charge_e": {"between_the_crystals": {"Ru": [-0.03, 0.02]}, "in_the_lower_crystal": {"Ru": 0.0}}}, "structure": {"repeat_in_the_plane_A": [[2.7041, 0.0, 0.0], [-1.3521, 11.0466, 0.0]], "lower_crystal": {"fills_the_heights_below_A": 3.299, "vectors_A": [[-2.7041, 0.0, 0.0], [1.3521, -11.0466, 0.0], [1.3521, -4.7786, 0.9036]], "atoms_A": [["Ru", 0.676, 6.842, 6.386], ["Ru", 2.028, 5.694, 8.344]]}, "atoms_between_A": [["Ru", 0.676, 10.134, 3.676], ["Ru", 0.676, 7.5, 3.821], ["Ru", 2.028, 5.346, 4.584], ["Ru", 2.028, 2.724, 4.727], ["Ru", 0.676, 0.582, 5.474], ["Ru", -0.676, 8.978, 5.631], ["Ru", 0.676, 6.837, 6.385], ["Ru", 0.676, 4.206, 6.551], ["Ru", 2.028, 2.066, 7.289], ["Ru", 0.676, 10.477, 7.418], ["Ru", -0.676, 8.324, 8.173], ["Ru", -0.676, 5.656, 8.362], ["Ru", 0.676, 3.554, 9.149], ["Ru", 0.676, 0.962, 9.215], ["Ru", 0.676, 9.866, 9.943], ["Ru", 0.676, 7.167, 10.147], ["Ru", 2.028, 5.052, 10.983], ["Ru", 2.028, 2.398, 11.122], ["Ru", -0.676, 8.625, 11.746], ["Ru", 0.676, 0.24, 11.783], ["Ru", 0.676, 3.901, 12.922], ["Ru", 0.676, 6.499, 12.922], ["Ru", 0.676, 0.24, 14.061], ["Ru", -0.676, 8.625, 14.099], ["Ru", 2.028, 2.398, 14.722], ["Ru", 2.028, 5.052, 14.861], ["Ru", 0.676, 7.167, 15.698], ["Ru", 0.676, 9.866, 15.901], ["Ru", 0.676, 0.962, 16.629], ["Ru", 0.676, 3.554, 16.696], ["Ru", -0.676, 5.656, 17.482], ["Ru", -0.676, 8.324, 17.671], ["Ru", 0.676, 10.477, 18.426], ["Ru", 2.028, 2.066, 18.555], ["Ru", 0.676, 4.206, 19.293], ["Ru", 0.676, 6.837, 19.459], ["Ru", -0.676, 8.978, 20.213], ["Ru", 0.676, 0.582, 20.37], ["Ru", 2.028, 2.724, 21.118], ["Ru", 2.028, 5.346, 21.261], ["Ru", 0.676, 7.5, 22.023], ["Ru", 0.676, 10.134, 22.169]], "upper_crystal": {"fills_the_heights_above_A": 22.546, "vectors_A": [[2.7041, 0.0, 0.0], [-1.3521, 11.0466, 0.0], [-1.3521, 4.7786, 0.9036]], "atoms_A": [["Ru", 0.676, 4.205, 19.308], ["Ru", -0.676, 5.353, 21.266]]}}, "notes_on_the_results": {"doubts": ["In the transmission's longer slab r²SCAN leaves a force of 0.12 eV/Å on a relaxed atom."]}, "run_times": ["r²SCAN relaxation between two leads, in our DFT code (74 atoms): 11 s on one H200.", "r²SCAN transmission in our DFT code (110 atoms): 201 s on one H200.", "PBEsol transmission in our DFT code (110 atoms): 161 s on one H200.", "LAK transmission in our DFT code (110 atoms): 257 s on one H200."]}